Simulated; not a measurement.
{"formula": "NbCoGe", "space_group": "F-43m", "property": "refractive index and optical absorption", "method": {"name": "r²SCAN by independent particles, moved to HSE06's gap, without excitons, local fields, phonons or spin–orbit coupling", "program": "dft", "known_error": "In our tests on 54 crystals with direct gaps over 1.2 eV, it missed the refractive index measured below the gap by 3% on average, while Abbe numbers were about a quarter too high, and absorption near the edge was often only half the measured."}, "notes": ["The onsets share the error of HSE06's gap. In our tests on eight compounds of Cr, Fe, Co or Ni without moments, HSE06's gap was always wider than the measured one, by 0.5 to 2.3 eV, about as much as it lay above plain r²SCAN's.", "Coordinates of k are in the reciprocal axes of the conventional cell.", "The remaining notes are on the crystal's structure and ground state.", "In an intermetallic compound, boride, carbide or silicide of a transition metal, the gap in r²SCAN can be too wide as well as too narrow."], "caution": "Some of these results are doubtful; see the notes after them.", "values": {"refractive_index_at_long_wavelengths": 4.4, "electronic_permittivity": 19.4, "refractive_index_at_589_nm": 5.97, "abbe_number": null, "onset_of_direct_absorption_at_1_per_μm_eV": 2.01, "onset_above_band_gap_eV": 0.36, "onset_of_direct_absorption_at_10_per_μm_eV": 2.2, "direct_absorption_at_589_nm_per_μm": 6.5, "efficiency_of_an_ideal_solar_cell_0.5_μm_thick_by_direct_absorption_percent": 17.7}, "structure": {"cell": {"a": 5.67}, "sites": [["Nb", "4a", 0, 0, 0], ["Co", "4c", 0.25, 0.25, 0.25], ["Ge", "4b", 0.5, 0.5, 0.5]], "relaxed_in": "r²SCAN", "starting_structure": "a calculated one from the Alexandria database"}, "ground_state": {"method": "r²SCAN", "program": "dft", "energy_above_hull_meV_per_atom": 0, "magnetic_order": "none"}, "notes_on_the_results": {"notes": ["Every transition is moved up by 0.27 eV, which makes the least direct gap 2.00 eV, as in HSE06. The band gap in HSE06 is 1.65 eV, and without phonons nothing is absorbed between the two.", "The transition across r²SCAN's least direct gap, at a point near k = (1, 0.2, 0), is weak: its Kane energy 2|p|²/m is 0.25 eV, as a mean over polarisations. The first transition at that point whose mean Kane energy is 1 eV or more lies 0.46 eV higher.", "Up to 9 eV, the mean ε₂, smoothed by 0.1 eV, has peaks of 64 at 2.9 eV and 20 at 4.7 eV.", "Light of 589 nm lies above the direct gap, so the index there is the real part of a complex one, which we haven't tested and which can change fast with the wavelength. The index rises by 1.4951 from 656 to 486 nm, for an Abbe number of 3.3, which doesn't count, since the crystal absorbs at or near those wavelengths.", "Sunlight (AM1.5G) offers 24.1 mA/cm² above the band gap of 1.65 eV, of which a film 500 nm thick on a mirror, with no reflection at its front, absorbs 14.4 by direct transitions. With only the radiative loss of a perfect absorber with that gap, a film's efficiency would be 17.7%. With so indirect a gap a real film also absorbs with a phonon's help, as silicon does, and could be far more efficient."]}, "run_times": {"this_property": ["HSE06 single point with band energies (3 atoms, 7×7×7 k-mesh, bands at 4 k-points): 10 s on 16 vCPUs (AMD EPYC).", "r²SCAN single point with independent-particle optics (3 atoms, 7×7×7 k-mesh, 43 bands, k·p interpolation between the k-points): 18 s on 4 vCPUs (AMD EPYC).", "r²SCAN single point with independent-particle optics (3 atoms, 7×7×7 k-mesh, 1 k-point for the optics, 16 empty bands): 5 s on 4 vCPUs (AMD EPYC).", "Together these used 4.2 vCPU-minutes."]}}